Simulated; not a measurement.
{"formula": "Mg3InAl", "space_group": "Pnma", "property": "plasma frequency and Fermi velocity", "method": {"name": "r²SCAN", "program": "The DFT code and BoltzTraP2 26.3.1", "known_error": "In our tests on 28 metals, its plasma frequencies missed the measured ones by 13% in the median and were mostly too high, most of all in the magnets Fe and FeSn, at 1.7 and 2.6 times the measured."}, "notes": ["BoltzTraP2 interpolated the bands from 11529 irreducible k-points. The sums over the Fermi surface are at 300 K, without spin–orbit coupling. The plasma frequency is Drude's, unscreened. All electrons are taken to have one mean free path λ, which isn't calculated. Correlations that make electrons heavier are left out."], "structure": {"cell": {"a": 6.229, "b": 4.358, "c": 15.449}, "sites": [["Mg", "4c", 0.1174, 0.25, 0.1445], ["Mg", "4c", 0.1302, 0.25, 0.5477], ["Mg", "4c", 0.1317, 0.25, 0.7549], ["In", "4c", 0.1201, 0.25, 0.3514], ["Al", "4c", 0.1143, 0.25, 0.9522]], "relaxed_in": "r²SCAN", "starting_structure": "a calculated one from the Alexandria database"}, "values": {"plasma_frequency_eV": 6.35, "rms_fermi_velocity_1e5_m_per_s": 9.34, "resistivity_times_mean_free_path_1e-16_ohm_m2": 12.0, "lowest_plasma_frequency_eV": 5.43, "highest_plasma_frequency_eV": 7.23, "resistivity_times_mean_free_path_along_best_axis_1e-16_ohm_m2": 9.67, "resistivity_times_mean_free_path_along_worst_axis_1e-16_ohm_m2": 16.0}, "ground_state": {"method": "r²SCAN", "program": "dft", "energy_above_hull_meV_per_atom": 35, "magnetic_order": "none"}, "notes_on_the_results": {"notes": ["The plasma frequency is 7.23 eV along b, 6.27 along a and 5.43 along c, with a root mean square of 6.35. On their own k-mesh, these sums have 0.37 states per eV and atom at the Fermi level.", "The resistivity times λ is 9.67 × 10⁻¹⁶ Ω m² along b, 12.0 along a and 16.0 along c, with a harmonic mean of 12.0."]}, "run_times": {"this_property": ["r²SCAN single point with band energies, 25 runs (20 atoms, 112 k-points): from 14 s (bands at 50 k-points) to 2.1 min (bands at 1,050 k-points) on 16 vCPUs (Intel Xeon), summing to 28 min.", "BoltzTraP2, band interpolation and Boltzmann transport, 5 runs (20 atoms, 18 bands): from 6 s (50 irreducible k-points) to 24 s (1,610 irreducible k-points) on 4 vCPUs (AMD EPYC), summing to 57 s.", "BoltzTraP2, band interpolation and Boltzmann transport, 2 runs (20 atoms, 18 bands): 76 s (4,200 irreducible k-points) and 8.9 min (11,529 irreducible k-points) on 32 vCPUs.", "Together these used 13 vCPU-hours."]}}